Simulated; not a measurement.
{"formula": "Sc2CO", "space_group": "R-3m", "property": "Bader charges", "method": {"name": "r²SCAN, with Bader's analysis of the density", "program": "our DFT code", "known_error": "In our tests on over 100 crystals, our DFT code's and VASP's mean charges of an element differed by 0.01 e in the median, and by about 0.3 e at most, in perchlorates, where our DFT code's match a calculation with all the electrons."}, "notes": ["A Bader charge is not an oxidation state: in a salt it's usually smaller, and in an alloy it also counts how the atoms share the space.", "Our own script averages the atoms' charges, and gives any maximum of the density on a bond between two like atoms of a non-metal or metalloid to those atoms.", "Electrons between the atoms, as in an electride, count as an atom's unless the density has a maximum there."], "caution": "The crystal's structure or ground state is in some doubt; see the notes after the results.", "values": {"mean_charges_e": {"Sc": 1.81, "C": -2.12, "O": -1.49}, "mean_basin_volumes_Å3": {"Sc": 9.2, "C": 16.0, "O": 13.6}}, "structure": {"cell": {"a": 3.235, "c": 15.846}, "sites": [["Sc", "6c", 0, 0, 0.2536], ["C", "3a", 0, 0, 0], ["O", "3b", 0, 0, 0.5]], "relaxed_in": "r²SCAN", "starting_structure": "a calculated one from the Materials Project"}, "ground_state": {"method": "r²SCAN", "program": "our DFT code", "energy_above_hull_meV_per_atom": 20, "magnetic_order": "none"}, "notes_on_the_results": {"notes": ["The remaining notes are on the crystal's structure and ground state.", "The crystal lies 20 meV per atom above another structure of this formula, one from our own calculations in space group I4_1/amd.", "The ground state's bands, in r²SCAN, touch or overlap only slightly, and that functional can close a real gap."]}, "run_times": {"this_property": ["Our DFT code, r²SCAN single point with Bader charges (4 atoms, 5,324 k-points): 27 s on 4 vCPUs (AMD EPYC)."]}}